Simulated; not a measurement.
{"formula": "FeSn2V3(PO4)6", "space_group": "P1", "property": "Mössbauer parameters", "of": {"nucleus": "119Sn"}, "method": {"name": "r²SCAN", "program": "dft", "known_error": "In our tests its isomer shifts missed 27 measured ones by 0.12 mm/s on average, and its splittings were typically a quarter off, and too large for tin(II)."}, "notes": ["The parameters are for atoms at rest. Velocities are for the γ ray of 23.87 keV. They are calculated without the U, on the structure and in the magnetic order that r²SCAN+U gave. The splitting has the sign of eQVzz, for the excited level's tabulated quadrupole moment Q of −132 mb (Stone, IAEA, INDC(NDS)-0833, 2021). A site's number counts its element's sites in the structure's order.", "The hyperfine field rests on the calculated magnetic order, leaves out its orbital and dipolar parts, and isn't given as a value. At Sb in Pd₂MnSb it was 15% too large (Phys. Rev. C 13, OSTI 7362589).", "The isomer shift is against CaSnO₃ or SnO₂, from the density at the nucleus by a straight line that is fitted to the measured shifts of 27 sites. How well it ranks similar crystals hasn't been tested.", "Spin–orbit coupling is left out, which can move the gradients at and beside Sn. In our tests it moved some heavy elements' by next to nothing, and Bi's in Bi₂Se₃ by over half.", "The gradients are those of the magnetic state, whose order, uneven filling of the orbitals or slight distortion can give a site a gradient or an asymmetry that the structure's symmetry forbids.", "The remaining notes are on the crystal's structure and ground state.", "In our tests on oxides, the gap in r²SCAN with a U missed measured ones by 0.5 eV on average, and was about as often too wide as too narrow.", "r²SCAN+U can choose the wrong magnetic order, or give one to a crystal that really has none.", "With a U, an order of the d orbitals can distort a crystal far more than it really does."], "caution": "The crystal's structure or ground state is in some doubt; see the notes after the results.", "values": {"sites": {"Sn1": {"isomer_shift_mm_per_s": 3.7, "quadrupole_splitting_mm_per_s": 1.93, "Vzz_1e21_V_per_m2": -23.3, "asymmetry": 0.04, "Vzz_axis": "at 42° to its shortest bond (to O)", "contact_hyperfine_field_T": null}, "Sn2": {"isomer_shift_mm_per_s": 3.98, "quadrupole_splitting_mm_per_s": 1.67, "Vzz_1e21_V_per_m2": -20.1, "asymmetry": 0.08, "Vzz_axis": "at 41° to its shortest bond (to O)", "contact_hyperfine_field_T": null}}, "mean_isomer_shift_mm_per_s": 3.84}, "structure": {"cell": {"a": 8.33, "b": 8.334, "c": 9.069, "alpha": 90.2, "beta": 117.15, "gamma": 119.87}, "sites": [["Fe", "1a", 0, 0, 0], ["Sn", "1a", 0.2653, 0.1308, 0.4091], ["Sn", "1a", 0.3366, 0.6699, 0.0248], ["V", "1a", 0.0205, 0.5119, 0.5404], ["V", "1a", 0.6141, 0.3041, 0.9201], ["V", "1a", 0.6256, 0.8187, 0.4313], ["P", "1a", 0.0986, 0.4122, 0.2281], ["P", "1a", 0.1069, 0.2003, 0.725], ["P", "1a", 0.528, 0.906, 0.729], ["P", "1a", 0.533, 0.1259, 0.2285], ["P", "1a", 0.811, 0.6877, 0.2231], ["P", "1a", 0.8127, 0.6199, 0.726], ["O", "1a", 0.0591, 0.1803, 0.8715], ["O", "1a", 0.0688, 0.2121, 0.2037], ["O", "1a", 0.1037, 0.4581, 0.3939], ["O", "1a", 0.1455, 0.3939, 0.6937], ["O", "1a", 0.2998, 0.7547, 0.6882], ["O", "1a", 0.3103, 0.2029, 0.779], ["O", "1a", 0.3211, 0.5682, 0.2525], ["O", "1a", 0.3345, 0.1282, 0.2005], ["O", "1a", 0.4835, 0.9217, 0.2423], ["O", "1a", 0.541, 0.9059, 0.568], ["O", "1a", 0.5573, 0.1484, 0.0734], ["O", "1a", 0.5786, 0.1089, 0.7939], ["O", "1a", 0.6619, 0.4582, 0.7693], ["O", "1a", 0.6619, 0.5105, 0.0639], ["O", "1a", 0.665, 0.7453, 0.2329], ["O", "1a", 0.6732, 0.652, 0.5667], ["O", "1a", 0.6908, 0.88, 0.8792], ["O", "1a", 0.7305, 0.2734, 0.4004], ["O", "1a", 0.922, 0.0349, 0.5541], ["O", "1a", 0.9288, 0.4168, 0.0673], ["O", "1a", 0.9298, 0.6578, 0.3933], ["O", "1a", 0.9313, 0.5513, 0.6797], ["O", "1a", 0.9851, 0.8598, 0.1987], ["O", "1a", 0.9942, 0.8028, 0.8824]], "relaxed_in": "r²SCAN+U (U = 2.5 eV on Fe and 1 eV on V)", "starting_structure": "a calculated one from the Materials Project"}, "ground_state": {"method": "r²SCAN+U", "program": "dft", "energy_above_hull_meV_per_atom": 58, "magnetic_order": "antiferromagnetic"}, "notes_on_the_results": {"notes": ["At Sn1 the calculation gives a contact hyperfine field of size 0.9 T.", "At Sn2 the calculation gives a contact hyperfine field of size 6.6 T.", "By Löwdin's projections, Sn1's valence shell holds 1.84 s and 1.09 p electrons, of which the p orbital along the axis of Vzz holds 0.54 electrons, and the two across it 0.28 each on average; Sn2's valence shell holds 1.87 s and 1.04 p electrons, of which the p orbital along the axis of Vzz holds 0.48 electrons, and the two across it 0.28 each on average. These counts move charge from anions to cations, so they compare only between sites with like neighbours, and to about 0.03 electron. In our tests such counts followed large changes of a gradient, but not always those of about 10%. In a few test crystals an s electron was worth about +3.6 mm/s of shift, and a p electron −0.4.", "The remaining notes are on the crystal's structure and ground state.", "The crystal's relaxation began in space group R3 with 36 atoms in the primitive cell, and didn't keep that symmetry.", "The electrons with a U may settle in several states, and this is the lowest that a search found in this cell."]}, "run_times": {"this_property": ["r²SCAN single point, 3 runs (72 atoms, spin-polarised): from 2.9 min (12 k-points) to 14 min (48 k-points) on 16 vCPUs (AMD EPYC), summing to 29 min.", "r²SCAN single point with electric field gradients (72 atoms, 48 k-points, spin-polarised): 7.3 min on 16 vCPUs (AMD EPYC).", "Together these used 9.7 vCPU-hours."]}}